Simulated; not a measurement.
{"formula": "SnSbF5", "space_group": "Pbcm", "property": "spin–orbit splittings at the band edges", "method": {"name": "r²SCAN with spin–orbit coupling", "program": "dft", "known_error": "In our tests on 11 semiconductors with no atom heavier than tellurium, r²SCAN's split-off energies were typically 5% under the measured ones (in Carrier and Wei, arXiv:cond-mat/0403409), while its gaps are usually too narrow, and its spin splittings have had only one test against measurement (Sakano et al., arXiv:1205.3005)."}, "notes": ["The bands, and so the gap, were made self-consistent with spin–orbit coupling, with no atom moved.", "The crystal has an inversion, which with time reversal keeps every level twofold, so no band's spins are split.", "The remaining notes are on the crystal's structure and ground state.", "The gap of a halide in r²SCAN+rVV10 is typically 25 to 35% too narrow, by our tests."], "caution": "The crystal's structure or ground state is in some doubt; see the notes after the results.", "structure": {"cell": {"a": 4.642, "b": 8.894, "c": 10.752}, "sites": [["Sn", "4c", 0.0116, 0.25, 0], ["Sb", "4d", 0.4537, 0.5211, 0.25], ["F", "4d", 0.1915, 0.693, 0.25], ["F", "8e", 0.1524, 0.0411, 0.615], ["F", "8e", 0.3649, 0.1672, 0.1094]], "relaxed_in": "r²SCAN+rVV10", "starting_structure": "a guess, made by putting other elements into another crystal's structure, and relaxing or resizing it with learned potentials"}, "values": {"r²SCAN_gap_without_the_coupling_eV": 4.58, "r²SCAN_gap_with_the_coupling_eV": 4.54, "valence_top_at": "Γ", "conduction_bottom_at": "Γ", "valence_spin_splitting_meV": 0, "valence_spin_splitting_coefficient_α_eV_Å": 0, "conduction_spin_splitting_meV": 0, "conduction_spin_splitting_coefficient_α_eV_Å": 0}, "ground_state": {"method": "r²SCAN+rVV10", "program": "dft", "energy_above_hull_meV_per_atom": 0, "magnetic_order": "none"}, "notes_on_the_results": {"notes": ["Without the coupling, neither edge is a threefold level that lies clear of the other bands, so no split-off energy is given.", "The remaining notes are on the crystal's structure and ground state.", "Learned potentials relaxed some other structures of this formula and put them higher, and DFT didn't calculate them, so one may still be lower."]}, "run_times": {"this_property": ["r²SCAN single point (28 atoms, 24 k-points): 17 s on 4 vCPUs (AMD EPYC).", "r²SCAN single point (28 atoms, 96 k-points): 17 s on 16 vCPUs (AMD EPYC).", "r²SCAN single point with band energies (28 atoms, 24 k-points, bands at 62 k-points): 15 s on 16 vCPUs (AMD EPYC).", "r²SCAN single point with band energies (28 atoms, 24 k-points, bands at 4 k-points): 16 s on 4 vCPUs (AMD EPYC).", "r²SCAN+SOC single point with band energies (28 atoms, 24 k-points, with a search for the band edges over many further k-points): 27 s on 16 vCPUs (AMD EPYC).", "Together these used 18 vCPU-minutes."]}}